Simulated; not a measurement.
{"formula": "TiGeTe6", "space_group": "C2/m", "property": "point defect", "of": {"defect": "Ge vacancy"}, "method": {"name": "HSE06 supercell at one k-point, with the atoms held where r²SCAN+rVV10 left them after a search in PBEsol, and corrected for its size", "program": "VASP 6.6.1, with our DFT code for the band gap and the permittivities, and pydefect 0.10.1 for the correction"}, "notes": ["Charges from +2 to −2 were calculated, in a supercell of 80 atoms whose images lie 12.1 Å apart. There, at one mean-value k-point, away from Γ, VASP relaxed eleven defect structures with PBEsol, and then, with r²SCAN+rVV10, the best at each charge that the defect held. A relaxation stops, often at its first step in the second functional, once it is predicted to gain under 4 meV more in the first or 8 meV in the second, and that gain is counted. One that runs out of steps may have up to 50 meV left. The size correction (after Kumagai and Oba) uses a static permittivity of 9 to 66 by axis, from our DFT code's perturbation theory with r²SCAN. That functional gives this crystal a direct gap of only 0.53 eV, so the permittivity is a rough one, from a coarse k-mesh that avoids the points of high symmetry."], "caution": "Some of these results are doubtful; see the notes after them.", "values": {"host_band_gap_eV": 0.56, "stable_charges": null, "transition_levels": [{"charges": "0/-1", "above_valence_band_eV": null, "below_conduction_band_eV": null}, {"charges": "-1/-2", "above_valence_band_eV": null, "below_conduction_band_eV": null}]}, "structure": {"cell": {"a": 14.289, "b": 3.916, "c": 17.631, "beta": 104.96}, "sites": [["Ti", "4i", 0.2357, 0, 0.2598], ["Ge", "4i", 0.2203, 0, 0.4066], ["Te", "4i", 0.0893, 0, 0.1163], ["Te", "4i", 0.1281, 0, 0.6545], ["Te", "4i", 0.1831, 0, 0.8202], ["Te", "4i", 0.3456, 0, 0.9812], ["Te", "4i", 0.3746, 0, 0.5361], ["Te", "4i", 0.4149, 0, 0.7459]], "relaxed_in": "r²SCAN+rVV10", "starting_structure": "a calculated one from the Materials Project"}, "ground_state": {"method": "r²SCAN+rVV10", "program": "our DFT code", "energy_above_hull_meV_per_atom": 0, "magnetic_order": "none"}, "notes_on_the_results": {"notes": ["VASP then ran HSE06 on one of the defect's structures and on the perfect cell, with the atoms held. Those are the states that were stable in r²SCAN or might become so, and the hybrid hasn't tested any other charge. The valence-band top is the perfect cell's highest level, moved by r²SCAN's step from its k-point to the true top, and the gap of 0.6 eV is HSE06's by our DFT code. These values leave out spin–orbit coupling, which narrows the ground state's gap by 0.05 eV.", "As the Fermi level rises through the gap, the defect's charge seems to go from 0 to −1, then −2. (0/−1) isn't settled: at a charge of 0, a further hole may well be held like the one before it, but this method can't show by how much. (−1/−2) isn't settled: at a charge of −1, its hole might trap itself in so polar a crystal, and no distortion that would trap it was calculated. It isn't known whether the defect can turn positive.", "Counting from the valence-band top, the study from r²SCAN+rVV10's energies, in the same gap, has (0/−1) not settled; (−1/−2) not settled. Not all of that study's levels are settled.", "At a charge of −2, its nearest Ti (at first 2.65 Å away) moves about 0.05 Å outwards, and its 3 nearest Te (at first 2.73 Å away) move by up to 0.2 Å outwards.", "The study in r²SCAN has these doubts, which the hybrid hasn't tested. Two or more of the vacancy's holes can bond the anions around it in many ways, and the search began from few of those. In our tests on cations' vacancies a wider one lowered some states by over 1 eV, and changed the stable charges of 25 of 38, mostly by adding a positive one low in the gap. So at the charges that hold that many holes the energy may be too high, and a stable charge or a level may be missing or wrong.", "The remaining notes are on the crystal's structure and ground state.", "In r²SCAN+rVV10, a gap as narrow as this crystal's is often half the real one, or less."], "on_the_method": {"known_error": "This sort of defect wasn't checked systematically, but donors' levels deeper than 0.1 eV were 0.3 eV from measured ones on average, and anion vacancies' 0.5 eV."}}, "run_times": {"this_property": ["Our DFT code, r²SCAN single point (16 atoms, 24 k-points): 12 s on 4 vCPUs (AMD EPYC).", "Our DFT code, r²SCAN single point (16 atoms, 90 k-points): 7 s on 16 vCPUs (AMD EPYC).", "Our DFT code, r²SCAN single point with band energies, 4 runs (16 atoms, 60 k-points): from 11 s (bands at 11 k-points) to 37 s (bands at 88 k-points) on 16 vCPUs (AMD EPYC), summing to 91 s.", "Our DFT code, HSE06 single point with band energies (16 atoms, 40 k-points, bands at 9 k-points): 6.9 min on 32 vCPUs (AMD EPYC).", "Our DFT code, HSE06 single point (16 atoms, 40 k-points): 4.3 min on 32 vCPUs (AMD EPYC).", "Our DFT code, r²SCAN single point with band energies (16 atoms, 48 k-points, bands at 4 k-points): 25 s on 4 vCPUs (AMD EPYC).", "Our DFT code, r²SCAN DFPT permittivity and Born charges with their ground state (16 atoms, 24 k-points): 7.0 min on 16 vCPUs (AMD EPYC).", "Our DFT code, r²SCAN DFPT Γ-point phonons with their ground state (16 atoms, 24 k-points): 36 min on 16 vCPUs (AMD EPYC).", "pydefect, finite-size charge corrections, 10 runs: 2 to 4 s each on 4 vCPUs, summing to 32 s.", "Its runs, timed or not, include those on the perfect crystal, and the semilocal search for the defect's structures."]}}